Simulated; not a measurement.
{"material": "amorphous Si₁₇Te₆₇Se₁₆", "family": "selector and phase-change alloys", "design": {"base": "Te", "second": "Se", "second_percent": 16, "third": "Si", "third_percent": 17, "fourth": null, "fourth_percent": 0}, "nominal_atomic_percent": {"Se": 16.0, "Si": 17.0, "Te": 67.0}, "method": "One cell of this glass, which learned potentials quenched from the melt and DFT then relaxed. One cell's values scatter about the glass's. The melts were cooled under a load, which was chosen to bring six trial glasses near their measured densities. So fast a quench leaves more disorder than a real glass has, and the composition may really crystallise or unmix. VASP then calculated the cells in r²SCAN+rVV10 at one k-point, without spin. A cell counts as relaxed if no force is over 0.15 eV/Å. A learned potential proposes how the ions follow a strain or a field, and directions in which it slides are pinned. That can leave one cell's modulus a fifth too high. The moduli are Voigt's averages, an upper bound. Neighbours are counted within 0.4 Å of the sum of their covalent radii but not across four-membered rings, and their means are over the atoms. The mean bond length averages each kind of bond's median. The formation energy is from the elements' crystals and molecules, whose runs had their own cutoff and k-meshes, with no correction. The electrons' responses are plain r²SCAN's. The spectrum is of independent electrons on a finer mesh, with the empty bands raised by HSE06's shift. Tauc's line is fitted where α is 100,000 to 400,000 per cm. The index is at 1550 nm, from that spectrum alone. The index leaves out the defects' absorption, below the Tauc gap or under 0.25 eV in r²SCAN. A nearly gapless cell's index can be a fifth from the others'.", "check_against_measurements": {"summary": "Against measurements on chalcogenide films and glasses, this method's mean error, and its root-mean-square error in a change, were: density 3% low and 4% (32 cases, and 1 with no value); Young's modulus 14% low and 20% (32 cases); index 7% high and 11% (18 cases); dielectric constant κ 4% high and 24% (8 cases, and 2 with no value); Tauc gap 22% low and 29% (27 cases). Over amorphous materials of all sorts, they were 1% high and 2% for 50 bond lengths, and 1% high and 13% for 53 coordination numbers. Between like materials the Tauc gap did no better than predicting no change. There were too few cases to judge dielectric constant κ. No formation energy or thermal conductivity was compared.", "properties": {"density": {"bar": "met", "least_change_taken_as_resolved": "10%"}, "Young's modulus": {"bar": "missed, with an error in a change of 20%, against a bar of 13% and 44% for predicting no change", "least_change_taken_as_resolved": "22%"}, "refractive index": {"bar": "missed, with an error in a change of 11%, against a bar of 3.5% and 22% for predicting no change", "least_change_taken_as_resolved": "13%"}, "mean bond length": {"bar": "missed, with an error in a change of 2.7% among films, against a bar of 2% and 22% for predicting no change", "least_change_taken_as_resolved": "4%"}, "mean coordination number": {"bar": "missed, with an error in a change of 13% (15% among films), against a bar of 10% and 69% for predicting no change", "least_change_taken_as_resolved": "17%"}}, "failed": {"Tauc gap, between like materials": "an error in a change of 29%, against a bar of 9% and 24% for predicting no change"}}, "atoms_in_the_cell": {"Se": 16, "Si": 17, "Te": 67}, "density_g_per_cm3": 4.828, "youngs_modulus_gpa": 15.245, "mean_coordination": 2.38, "mean_bond_length_angstrom": 2.594, "formation_energy_ev_per_atom": -0.021, "refractive_index": 3.701, "tauc_gap_ev": 0.775, "bulk_modulus_gpa": 13.167, "shear_modulus_gpa": 5.832, "hse06_gap_between_levels_at_gamma_ev": 0.298, "failures": ["It gave no response to a field. Its gap in r²SCAN is under 0.25 eV, which is too narrow for a finite field."], "structure_from_the_learned_potential": {"cubic_cell_side_angstrom": 15.143, "positions_angstrom": {"Se": [[13.892, 2.298, 9.662], [14.127, 11.217, 4.462], [5.973, 3.361, 3.933], [2.397, 3.247, 8.794], [5.717, 12.956, 3.56], [11.746, 5.355, 10.187], [14.931, 11.012, 8.194], [14.294, 8.177, 10.391], [9.784, 2.102, 10.749], [2.391, 3.306, 2.683], [14.84, 5.46, 7.832], [0.145, 5.92, 2.363], [5.481, 4.496, 7.7], [0.431, 9.581, 1.657], [2.903, 5.11, 5.399], [0.169, 4.906, 11.462]], "Si": [[0.447, 10.408, 6.06], [14.366, 9.127, 3.537], [13.248, 6.64, 9.056], [2.89, 2.444, 0.611], [13.221, 9.615, 8.944], [11.064, 1.309, 12.474], [4.218, 11.439, 2.722], [4.12, 2.013, 3.479], [10.247, 15.124, 9.959], [7.566, 12.286, 2.366], [1.362, 7.543, 1.266], [13.242, 6.452, 1.463], [3.272, 5.076, 7.676], [6.462, 14.015, 9.588], [0.327, 3.93, 9.415], [13.252, 3.924, 11.169], [5.166, 4.87, 5.447]], "Te": [[5.149, 8.543, 8.018], [13.478, 7.119, 14.129], [12.075, 8.055, 7.363], [8.627, 7.97, 10.666], [3.632, 9.498, 4.18], [9.856, 4.823, 4.511], [11.42, 11.369, 6.233], [2.497, 13.62, 0.018], [8.852, 1.962, 0.701], [0.553, 14.641, 11.155], [0.029, 2.423, 5.903], [13.077, 13.493, 7.577], [7.912, 0.427, 4.585], [6.292, 0.821, 12.683], [0.87, 14.698, 8.427], [5.1, 10.37, 10.199], [11.986, 12.173, 1.521], [4.669, 0.771, 1.314], [11.865, 4.322, 1.681], [6.71, 1.186, 8.599], [8.554, 6.318, 6.493], [9.883, 15.128, 14.253], [2.408, 1.302, 12.213], [12.271, 5.003, 5.788], [12.578, 2.144, 5.046], [6.94, 12.446, 15.058], [3.742, 4.121, 14.114], [5.404, 2.48, 10.729], [5.907, 12.56, 7.601], [1.171, 7.146, 13.971], [10.098, 7.003, 13.998], [9.263, 6.342, 1.456], [12.112, 8.223, 2.879], [0.972, 0.006, 4.892], [7.189, 8.412, 1.309], [2.72, 7.343, 8.635], [12.386, 3.217, 13.41], [6.493, 6.115, 11.268], [12.07, 11.177, 14.115], [13.104, 0.035, 1.443], [3.422, 9.168, 12.021], [9.684, 9.742, 14.442], [2.653, 11.601, 5.988], [11.077, 0.336, 7.581], [2.071, 12.77, 2.593], [13.045, 14.502, 4.14], [8.611, 13.43, 10.807], [8.424, 10.057, 3.178], [0.623, 11.783, 14.091], [6.132, 4.801, 0.264], [4.86, 13.786, 11.507], [5.199, 7.335, 13.29], [4.974, 10.475, 0.47], [1.483, 11.979, 11.548], [11.46, 10.763, 10.338], [7.787, 10.024, 12.149], [3.645, 0.784, 5.586], [14.183, 2.629, 1.937], [12.156, 14.435, 11.465], [6.42, 7.014, 4.941], [3.806, 7.464, 1.788], [9.625, 11.117, 8.259], [8.285, 13.926, 6.767], [9.436, 13.913, 2.84], [7.935, 3.58, 13.725], [0.483, 7.99, 5.402], [0.704, 2.068, 14.517]]}}, "structure_relaxed_by_dft": {"cubic_cell_side_angstrom": 15.239, "positions_angstrom": {"Se": [[13.991, 2.351, 9.741], [14.222, 11.293, 4.474], [5.997, 3.401, 4.02], [2.381, 3.362, 8.861], [5.752, 12.943, 3.619], [11.814, 5.417, 10.272], [14.982, 11.08, 8.231], [14.369, 8.248, 10.407], [9.91, 2.137, 10.787], [2.455, 3.407, 2.606], [14.905, 5.51, 7.873], [0.116, 5.959, 2.419], [5.438, 4.575, 7.779], [0.413, 9.605, 1.656], [2.922, 5.207, 5.42], [0.131, 4.989, 11.539]], "Si": [[0.413, 10.454, 6.094], [14.418, 9.191, 3.539], [13.314, 6.68, 9.11], [2.994, 2.462, 0.58], [13.266, 9.68, 8.975], [11.187, 1.335, 12.526], [4.244, 11.398, 2.843], [4.118, 2.097, 3.513], [10.426, 0.077, 9.911], [7.593, 12.335, 2.372], [1.354, 7.57, 1.295], [13.325, 6.488, 1.485], [3.238, 5.175, 7.711], [6.542, 14.177, 9.695], [0.299, 4.014, 9.486], [13.324, 3.975, 11.235], [5.193, 4.939, 5.511]], "Te": [[5.213, 8.561, 8.193], [13.552, 7.163, 14.247], [12.043, 8.09, 7.467], [8.635, 8.079, 10.693], [3.645, 9.425, 4.285], [9.974, 4.689, 4.405], [11.483, 11.508, 6.285], [2.283, 13.725, 0.199], [8.994, 1.879, 0.711], [0.685, 14.637, 11.198], [0.21, 2.258, 5.974], [13.155, 13.548, 7.609], [7.861, 0.396, 4.595], [6.462, 0.912, 12.843], [0.782, 14.866, 8.49], [5.076, 10.429, 10.316], [11.951, 12.245, 1.486], [4.712, 0.775, 1.409], [11.932, 4.35, 1.663], [6.755, 1.265, 8.716], [8.586, 5.797, 6.594], [10.052, 15.181, 14.281], [2.428, 1.413, 12.193], [12.371, 5.099, 5.692], [12.836, 2.308, 5.129], [6.864, 12.457, 15.201], [3.887, 4.17, 14.217], [5.457, 2.52, 10.875], [5.92, 12.695, 7.742], [1.155, 7.058, 14.117], [10.154, 7.097, 14.034], [9.395, 6.415, 1.443], [12.164, 8.269, 2.886], [0.894, 15.168, 4.568], [7.271, 8.416, 1.391], [2.676, 7.512, 8.54], [12.446, 3.283, 13.488], [6.635, 6.096, 11.4], [11.982, 11.413, 14.117], [13.049, 0.055, 1.419], [3.415, 9.066, 12.094], [9.677, 9.82, 14.51], [2.679, 11.553, 6.087], [11.179, 0.332, 7.465], [2.069, 12.732, 2.743], [13.123, 14.623, 4.115], [8.786, 13.598, 10.738], [8.47, 10.115, 3.224], [0.466, 11.995, 14.139], [6.267, 4.822, 0.29], [5.089, 13.891, 11.724], [5.314, 7.403, 13.366], [4.932, 10.425, 0.563], [1.704, 11.996, 11.74], [11.561, 10.934, 10.354], [7.753, 10.109, 12.196], [3.501, 0.851, 5.567], [14.211, 2.612, 1.913], [12.348, 14.628, 11.408], [6.607, 7.025, 5.139], [3.815, 7.505, 1.83], [9.673, 11.18, 8.301], [8.27, 14.041, 6.8], [9.443, 14.009, 2.846], [8.115, 3.603, 13.899], [0.373, 8.03, 5.431], [0.842, 2.07, 14.497]]}}, "run_times": ["melt and quench on a learned NEP in LAMMPS, and an anneal on PET-MAD-S 1.6, 6 runs (100 atoms): 1,160 to 1,190 s each on 4 vCPUs (AMD EPYC).", "r²SCAN+rVV10 relaxation in VASP, 6 runs (100 atoms): 835 to 2,710 s each on 16 vCPUs (AMD EPYC, Intel Xeon).", "r²SCAN response to a field in VASP, with no result, 3 runs: 162 to 14,499 s each on 16 vCPUs (AMD EPYC).", "r²SCAN+rVV10 elastic constants in VASP, 6 runs (100 atoms): 964 to 1,635 s each on 16 vCPUs (AMD EPYC, Intel Xeon).", "HSE06 levels in VASP, 4 runs (100 atoms): 161 to 298 s each on 16 vCPUs (AMD EPYC, Intel Xeon).", "r²SCAN optical spectrum in VASP, 4 runs (100 atoms): 694 to 1,515 s each on 16 vCPUs (AMD EPYC, Intel Xeon).", "r²SCAN response to a field in VASP (100 atoms): 3,883 s on 16 vCPUs (AMD EPYC).", "r²SCAN+rVV10 force constants in VASP (100 atoms): 752 s on 16 vCPUs (AMD EPYC)."]}